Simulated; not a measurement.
{"formula": "Sc2NiPtGa4", "space_group": "Amm2", "property": "optical response and colour of a metal", "method": {"name": "r²SCAN", "program": "dft", "known_error": "In our tests on 21 metals, its reflectance near 633 nm missed the measured one by 4 percentage points in the median, but by 19 to 28 in copper, TiN and AuAl₂, and in an earlier test by 38 in VN."}, "notes": ["The spectrum is that of independent particles, without local fields or spin–orbit coupling. The free electrons' damping isn't calculated, but taken as 0.1 eV. The transitions between bands are smeared by 0.1 eV, and their lifetimes, which would smooth peaks and dips, are left out.", "A reflectance is a flat surface's at normal incidence, and the colour is that of its mirror reflection in daylight. They and ε are means over polarisations. The film is free-standing and has that mean ε, and the sunlight is AM1.5G. The sphere is far smaller than the wavelength, and a value for a range is a mean over photon energy.", "The lowest plasmon is taken as the first energy at which ε₁ rises through zero with an ε₂ under 2, or under 5 if that zero is sharp. The strongest peak of energy loss can lie far higher. Over 8 eV ε₁ often grazes zero, so the plasmon can be many eV wide, and another zero could have counted. Its energy hasn't been tested against measurement."], "structure": {"cell": {"a": 6.49, "b": 4.125, "c": 9.645}, "sites": [["Sc", "2a", 0, 0, 0], ["Sc", "2b", 0.5, 0, 0.1591], ["Ni", "2a", 0, 0, 0.2813], ["Pt", "2b", 0.5, 0, 0.8728], ["Ga", "4c", 0.1919, 0, 0.7094], ["Ga", "4c", 0.2887, 0, 0.4432]], "relaxed_in": "r²SCAN", "starting_structure": "a calculated one from the Open Quantum Materials Database"}, "values": {"unscreened_plasma_energy_of_free_electrons_eV": 4.07, "least_unscreened_plasma_energy_over_polarisations_eV": 3.24, "polarisation_of_plasmon_and_onset": "along b", "lowest_plasmon_eV": 14.75, "interband_onset_eV": null, "reflectance_percent": {"450 nm": 49, "550 nm": 51, "633 nm": 54, "650 nm": 54}, "permittivity_at_633_nm": {"ε1": 0.23, "ε2": 21}, "interband_ε2": {"0.5 eV": 42, "0.75 eV": 25, "1 eV": 23, "1.25 eV": 25, "1.5 eV": 26, "2 eV": 20, "3 eV": 13, "5 eV": 9.5}, "colour_CIELAB": {"L*": 77, "a*": 1, "b*": 3, "C*": 3}, "sunlight_absorbed_by_an_opaque_piece_percent": 45, "daylight_through_a_10_nm_film_percent": 24, "width_of_hyperbolic_range_eV": 0.0, "absorption_of_a_small_sphere_in_water_um2_per_um3": {"400 to 700 nm": 15, "700 to 1350 nm": 5.4}, "mean_interband_ε2_from_800_to_2500_nm": 26}, "ground_state": {"method": "r²SCAN", "program": "dft", "energy_above_hull_meV_per_atom": 11, "magnetic_order": "none"}, "notes_on_the_results": {"notes": ["The free electrons' plasma energy is 4.07 eV (3.2 along a, 4.9 along b and 3.9 along c). The plasmon is given for light polarised along b, where the crystal conducts best. That polarisation's ε₁ first rises through zero at 1.38 eV, but with an ε₂ of 16 that is too damped to count as a plasmon. The lowest zero that is sharp, or has little loss, is the plasmon at 14.75 eV.", "For light polarised along b, the ε₂ of the transitions between bands is already over 1 at 0.3 eV, the lowest energy that is looked at, so no onset is given. A clear window, in which it stays under 1 just above the plasmon, is looked for only where the plasmon lies under 5 eV.", "At 633 nm, depending on the polarisation, it reflects 57% along a, 48% along b and 57% along c, a contrast of 8 points by the unrounded values.", "The absorption of a small sphere of it in water has no strong, clear peak between 0.5 and 5 eV, but rises to 54 μm² per μm³ by 5 eV. The sphere's plasmon needs ε₁ near −3.5 and a small ε₂.", "From 2.35 eV to 4.41 eV, ε₁ is negative for one polarisation and positive for another, and that is the widest of several such stretches. But to count as hyperbolic it has to be larger in size than ε₂ in both, and no such range is 0.05 eV wide. Within that stretch it comes nearest at 2.84 eV, where ε is 0.75 + 17i along a, 3.0 + 11i along b and −3.4 + 14i along c."]}, "run_times": {"this_property": ["r²SCAN single point with independent-particle optics (8 atoms, 540 k-points, 270-point k-mesh for the optics, 116 bands, k·p interpolation between the k-points): 98 s on 4 vCPUs (AMD EPYC)."]}}